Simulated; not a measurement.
{"formula": "PuCdSb2", "space_group": "P4/nmm", "property": "plasma frequency and Fermi velocity", "method": {"name": "r²SCAN+rVV10", "program": "The DFT code and BoltzTraP2 26.3.1", "known_error": "In our tests on 28 metals, its plasma frequencies missed the measured ones by 13% in the median and were mostly too high, most of all in the magnets Fe and FeSn, at 1.7 and 2.6 times the measured."}, "notes": ["BoltzTraP2 interpolated the bands from 6622 irreducible k-points. The sums over the Fermi surface are at 300 K, without spin–orbit coupling. The plasma frequency is Drude's, unscreened. All electrons are taken to have one mean free path λ, which isn't calculated. Correlations that make electrons heavier are left out.", "In reality an actinide's 5f bands are much changed by spin–orbit coupling and by correlation, which are left out, so these figures are only a rough guide wherever those bands reach the Fermi level.", "These are the figures of the magnetic order that is given, and can change much with that order.", "The remaining notes are on the crystal's structure and ground state.", "A partly filled 5f shell has several states in r²SCAN, and a calculation can end in one that is up to 0.1 eV per atom above the lowest, with another gap and another ranking of the magnetic orders. In our tests, r²SCAN's volumes for metals with moments on plutonium ran from 6% too small to 10% too large.", "The ground state's moments on plutonium are the spins alone, without the orbital moments that spin–orbit coupling brings. The real moments on plutonium, and their order, may be quite different, and in many such metals they vanish.", "DFT can miss strong correlation in the 5f bands of plutonium, so the real states at the Fermi level may be quite different.", "r²SCAN+rVV10 can give a metal moments that are too large, or that the real one lacks, and can choose the wrong order."], "caution": "The crystal's structure or ground state is in some doubt; see the notes after the results.", "structure": {"origin_choice": 2, "cell": {"a": 4.417, "c": 10.53}, "sites": [["Pu", "2c", 0.25, 0.25, 0.2699], ["Cd", "2a", 0.75, 0.25, 0], ["Sb", "2b", 0.75, 0.25, 0.5], ["Sb", "2c", 0.25, 0.25, 0.8051]], "relaxed_in": "r²SCAN+rVV10", "starting_structure": "a calculated one from the Alexandria database"}, "values": {"plasma_frequency_eV": 1.91, "rms_fermi_velocity_1e5_m_per_s": 2.37, "resistivity_times_mean_free_path_1e-16_ohm_m2": 41.5, "lowest_plasma_frequency_eV": 0.52, "highest_plasma_frequency_eV": 2.31, "resistivity_times_mean_free_path_along_best_axis_1e-16_ohm_m2": 28.8, "resistivity_times_mean_free_path_along_worst_axis_1e-16_ohm_m2": 361}, "ground_state": {"method": "r²SCAN+rVV10", "program": "dft", "energy_above_hull_meV_per_atom": 0, "magnetic_order": "antiferromagnetic"}, "notes_on_the_results": {"notes": ["The plasma frequency is 2.31 eV in the ab plane and 0.52 along c, with a root mean square of 1.91. On their own k-mesh, these sums have 0.64 states per eV and atom at the Fermi level.", "The resistivity times λ is 28.8 × 10⁻¹⁶ Ω m² in the ab plane and 361 along c, with a harmonic mean of 41.5.", "The remaining notes are on the crystal's structure and ground state.", "Spin–orbit coupling takes the ground state's density of states at the Fermi level from 0.57 to 1.00 per eV per atom. So large a change may come from a sharp peak, and is then unreliable."]}, "run_times": {"this_property": ["r²SCAN+rVV10 single point with band energies, 27 runs (16 atoms, 256 k-points, spin-polarised): from 84 s (bands at 40 k-points) to 21 min (bands at 366 k-points) on 16 vCPUs (Intel Xeon), summing to 3.0 h.", "BoltzTraP2, band interpolation and Boltzmann transport, 6 runs (16 atoms): from 4 s (20 bands, 63 irreducible k-points) to 67 s (20 bands, 2,420 irreducible k-points) on 4 vCPUs (AMD EPYC), summing to 1.8 min.", "BoltzTraP2, band interpolation and Boltzmann transport (16 atoms, 20 bands, 6,622 irreducible k-points): 3.6 min on 32 vCPUs (AMD EPYC).", "Together these used 49 vCPU-hours."]}}